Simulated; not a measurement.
{"formula": "Rb(H2SeO3)(HSeO3)", "space_group": "P2_12_12_1", "property": "relaxed structure and ground state", "method": {"name": "HSEsol", "program": "dft", "in_general": "The crystal is relaxed with density functional theory in a plane-wave PAW code, using HSEsol, a hybrid of PBEsol with a quarter of exact exchange at short range, with spin. DFT starts from a learned potential's guess (PET-MAD or PET-OMat) where that lies near the starting structure, and from the starting structure too where the guess goes far. A few collinear magnetic orders are tried wherever a moment survives, and the relaxation keeps the starting symmetry unless such an order lowers it. All this is at 0 K, for perfectly ordered crystals, without zero-point energy, spin–orbit coupling, a Hubbard U or long-range dispersion forces. Here r²SCAN relaxes each crystal first and searches its magnetic orders. HSEsol then relaxes it again on a coarser k-mesh, and its energy is corrected to the usual mesh by the change that r²SCAN shows between the two. In HSE06, where we tested it, that leaves an error of about 2 meV per atom in an insulator, and up to 20 in a metal. Where both functionals give a crystal no moments and a gap of over 0.15 eV, and r²SCAN shows that the coarser mesh displaces its structure, that is corrected in the same way.", "caveats": ["HSEsol keeps HSE06's screening length, which HSE06's authors chose partly by its agreement with 13 solids' measured band gaps, and this crystal may have been among them."]}, "values": {"volume_Å3_per_atom": 13.6, "density_g_per_cm3": 3.48, "formation_energy_eV_per_atom": -1.113, "band_gap_eV": 5.67, "least_direct_gap_eV": 5.76, "magnetic_order": "none"}, "structure": {"cell": {"a": 5.906, "b": 6.254, "c": 17.674}, "sites": [["Rb", "4a", 0.0225, 0.0155, 0.3351], ["H", "4a", 0.03, 0.2551, 0.7193], ["H", "4a", 0.1468, 0.034, 0.1363], ["H", "4a", 0.2346, 0.7111, 0.5135], ["Se", "4a", 0.0124, 0.9198, 0.9942], ["Se", "4a", 0.0358, 0.4545, 0.8551], ["O", "4a", 0.0291, 0.4425, 0.4126], ["O", "4a", 0.0542, 0.7217, 0.8298], ["O", "4a", 0.1697, 0.3282, 0.787], ["O", "4a", 0.2123, 0.5687, 0.5417], ["O", "4a", 0.2396, 0.9092, 0.6762], ["O", "4a", 0.2343, 0.0741, 0.9765]], "relaxed_in": "HSEsol", "starting_structure": "a measured one from the Crystallography Open Database", "before_relaxation": {"space_group": "P2_12_12_1", "cell": {"a": 5.899, "b": 6.243, "c": 17.909}, "sites": [["Rb", "4a", 0.0121, 0.0163, 0.3322], ["H", "4a", 0.0215, 0.252, 0.7205], ["H", "4a", 0.1486, 0.0346, 0.1354], ["H", "4a", 0.232, 0.7093, 0.5114], ["Se", "4a", 0.0191, 0.9187, 0.9914], ["Se", "4a", 0.0337, 0.4536, 0.855], ["O", "4a", 0.027, 0.4393, 0.4147], ["O", "4a", 0.0588, 0.7203, 0.8285], ["O", "4a", 0.1729, 0.3248, 0.7889], ["O", "4a", 0.2067, 0.5674, 0.5417], ["O", "4a", 0.2417, 0.9059, 0.6752], ["O", "4a", 0.2425, 0.0708, 0.9733]]}}, "measured": ["Measured at an unlisted temperature: a = 5.899 Å, b = 6.243 Å and c = 17.909 Å (Kristallografiya 22, 69, 1977; COD 1530500). The relaxed volume is 1.0% smaller. In the measured cell, the relaxed fractional coordinates put every atom within 0.09 Å of its measured place."], "notes_on_the_results": {"notes": ["Relaxed Rb(H₂SeO₃)(HSeO₃): space group P2_12_12_1, 48 atoms in the primitive cell, 13.60 Å³ per atom, 3.48 g/cm³", "Neighbours: Rb has 8 O at 2.89 to 3.17 Å [2 more O at 3.78 to 3.84 Å]. H1 and H3 have 1 O at 1.02 to 1.03 Å, and face 1 O at 1.51 to 1.52 Å (O–H···O 173 to 177°). H2 has 1 O at 1.04 Å, and faces 1 O at 1.47 Å (O–H···O 173°). Se1 and Se2 have 3 O at 1.64 to 1.74 Å [SeO₃ trigonal pyramid]. O1 and O6 have 1 H at 1.47 to 1.51 Å on another atom, 1 Se at 1.66 to 1.67 Å and 1 Rb at 2.94 to 3.00 Å. O2 and O4 have 1 H at 1.02 to 1.03 Å, 1 Se at 1.73 to 1.74 Å and 1 Rb at 2.89 to 2.99 Å. O3 has 1 H at 1.52 Å on another atom, 1 Se at 1.64 Å and 2 Rb at 2.94 and 3.15 Å. O5 has 1 H at 1.04 Å, 1 Se at 1.74 Å and 2 Rb at 3.14 and 3.17 Å.", "Formation energy: −1.113 eV per atom, from bcc Rb (space group Im-3m), H₂ molecules, trigonal Se (space group P3_121) and O₂ molecules.", "Magnetism: no moments.", "r²SCAN had relaxed the crystal to 13.84 Å³ per atom.", "Band gap (HSEsol): 5.67 eV, indirect, from the zone-boundary point k = (0, 0.5, 0) to Γ. The least direct gap is 5.76 eV, at Γ. On this structure r²SCAN's gap is 4.73 eV, and its least direct gap is 4.82 eV. Here k is in the reciprocal axes of the conventional cell."]}, "run_times": {"this_calculation": ["The learned potential PET-MAD, first guess at the structure, which DFT may not use (48 atoms): 28 s on 4 vCPUs (AMD EPYC).", "r²SCAN single point, 3 runs (48 atoms): from 21 s (72 k-points) to 45 s (18 k-points, spin-polarised) on 16 vCPUs (AMD EPYC), summing to 89 s.", "r²SCAN single point (48 atoms, 9 k-points): 14 s on 4 vCPUs (AMD EPYC).", "r²SCAN relaxation (48 atoms, 18 k-points, 7 steps): 54 s on 16 vCPUs (AMD EPYC).", "HSEsol relaxation (48 atoms, 9 k-points, 10 steps): 17 min on 16 vCPUs (AMD EPYC).", "r²SCAN single point with band energies, 2 runs (48 atoms, 18 k-points): 18 s (bands at 16 k-points) and 32 s (bands at 49 k-points) on 16 vCPUs (AMD EPYC).", "HSEsol single point with band energies (48 atoms, 12 k-points, bands at 1 k-point): 3.1 min on 32 vCPUs (Intel Xeon).", "Together these used 7.2 vCPU-hours."]}}